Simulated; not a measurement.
{"formula": "BaSeF6", "space_group": "R-3m", "property": "refractive index and optical absorption", "method": {"name": "r²SCAN by independent particles, moved to HSE06's gap, without excitons, local fields, phonons or spin–orbit coupling", "program": "dft", "known_error": "In our tests on 54 crystals with direct gaps over 1.2 eV, it missed the refractive index measured below the gap by 3% on average, while Abbe numbers were about a quarter too high, and absorption near the edge was often only half the measured."}, "notes": ["The onsets rest on HSE06's gap, which is too narrow in such halides, and leave out excitons, which lower a real edge and so take back part of that error. In our tests on five, that gap lay from 1.5 eV under the measured edge of absorption to 0.3 above it.", "Coordinates of k are in the reciprocal axes of the conventional cell.", "The remaining notes are on the crystal's structure and ground state.", "The gap of a halide in r²SCAN is typically 25 to 35% too narrow, by our tests."], "caution": "Some of these results are doubtful; see the notes after them.", "values": {"refractive_index_at_long_wavelengths": 1.71, "electronic_permittivity": 2.94, "refractive_index_at_589_nm": 1.74, "refractive_index_at_589_nm_by_polarisation": {"across c": 1.73, "along c": 1.77}, "birefringence_at_long_wavelengths": 0.034, "birefringence_at_589_nm": 0.031, "abbe_number": 32, "onset_of_direct_absorption_at_1_per_μm_eV": 5.56, "onset_above_band_gap_eV": 0.11, "onset_of_direct_absorption_at_10_per_μm_eV": 5.57, "direct_absorption_at_589_nm_per_μm": 0, "efficiency_of_an_ideal_solar_cell_0.5_μm_thick_by_direct_absorption_percent": 0.0}, "structure": {"cell": {"a": 7.506, "c": 7.316}, "sites": [["Ba", "3a", 0, 0, 0], ["Se", "3b", 0, 0, 0.5], ["F", "18h", 0.1176, 0.8824, 0.6639]], "relaxed_in": "r²SCAN", "starting_structure": "a calculated one from the Alexandria database"}, "ground_state": {"method": "r²SCAN", "program": "dft", "energy_above_hull_meV_per_atom": 44, "magnetic_order": "none"}, "notes_on_the_results": {"notes": ["Every transition is moved up by 0.99 eV, which makes the least direct gap 5.56 eV, as in HSE06. The band gap in HSE06 is 5.45 eV, and without phonons nothing is absorbed between the two.", "The transition across r²SCAN's least direct gap, at the zone-boundary point k = (0.5, 0, 0.5), is allowed: its Kane energy 2|p|²/m is 1.78 eV, as a mean over polarisations (2.7 across c and 0.00 along c).", "The polarisations' onsets lie close together: their spread, from where one reaches 1 per μm to where all do, is 0.06 eV.", "Up to 13 eV, the mean ε₂, smoothed, has 5 peaks, of which the lowest in energy and the most prominent are 5.1 at 5.9 eV, 5.0 at 9.5 eV, 4.2 at 10.3 eV and 2.1 at 12.2 eV.", "Spin–orbit coupling, which is left out, narrows the band gap by 0.08 eV, and may move the onsets by as much."]}, "run_times": {"this_property": ["HSE06 single point with band energies (8 atoms, 54 k-points, bands at 4 k-points): 15 s on 16 vCPUs (Intel Xeon).", "r²SCAN single point with independent-particle optics, 2 runs (8 atoms, 175 k-points): 9 s (1 k-point for the optics, 22 empty bands) and 3.1 min (31 empty bands) on 4 vCPUs (AMD EPYC).", "Together these used 17 vCPU-minutes."]}}